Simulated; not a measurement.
{"step": "H in the O vacancy + H on a nearby anion → the vacancy + H₂, in a cell of charge +2", "site": "a vacancy of O", "place": "5.6 Å into the amorphous HfO₂ from interface 2, amorphous InGaZnO₄ over amorphous HfO₂", "stack": "amorphous HfO₂ on amorphous InGaZnO₄", "series": ["the reactions of one O vacancy (at O194, a vacancy of O) in a stack of amorphous HfO₂ on amorphous InGaZnO₄, by the reagent", "the step H in the O vacancy + H on a nearby anion → the vacancy + H₂, in a cell of charge +2, at the O vacancy of amorphous HfO₂ in a stack of amorphous HfO₂ on amorphous InGaZnO₄, by its depth at interface 2, amorphous InGaZnO₄ over amorphous HfO₂", "H in the O vacancy + H on a nearby anion → the vacancy + H₂, in a cell of charge +2, at the vacancy that O194 leaves in a stack of amorphous HfO₂ on amorphous InGa₃Zn₂O₈, and in stacks made from the same glass, by the channel's share of In among In and Ga"], "model": "The clean cell has 260 atoms and is 11.0 × 11.0 Å in the plane. It repeats 14 Å of amorphous InGaZnO₄ and 12 Å of amorphous HfO₂, with no vacuum. The periodic stack has 14 Å of amorphous InGaZnO₄ and 12 Å of amorphous HfO₂, with two abrupt interfaces and no hydrogen. Both glasses were melted and quenched together, with walls to keep their cations from mixing, on the learned potential NEP89, and then annealed on the learned potential PET-MAD, while a restraint kept the layers from polarising along the normal. This one was chosen from 8 that r²SCAN relaxed, by their energies, gaps, built-in fields and odd coordinations. r²SCAN aged it by keeping whichever of 280 local disturbances lowered it, and relaxed its atoms and its period at a fixed area. It is one model of many possible local structures.", "method": "Plane-wave PAW DFT in our DFT code, with waves that fade out about a cutoff of 510 eV and end at 561, the one k-point (¼, ¼, ¼) and 0.01 eV of Gaussian smearing. A model of springs sketched routes for this step, with its possible partners and the sides from which they meet. A learned potential followed those, and proposed 2 routes. The meta-GGA r²SCAN took a single point at each one's top, and relaxed the ends of each, with all atoms free in a fixed lattice. It ran a climbing-image nudged elastic band of five inner images on 2 of them, and the one with about the lowest top is given, with a preference for the named bonds and for low ends. That path's top came before one of its bonds broke, so it was run again for the part in which that breaks, which is the part given. The screened hybrid HSE06 then relaxed that route's ends and band again. The values in the double range-separated hybrid HISS are single points on HSE06's structures. A charge's periodic images are removed by this study's own solution of Komsa and Pasquarello's model for layered dielectrics. A band edge is the bulk's in the same functional, lined up by the potential in its layer. Every functional's start, top and end were solved with a search for lower electronic states. This is one step at one site of one model, and another mechanism can be lower. The energies have no vibrations, tunnelling or temperature.", "known_errors": "Against 10 measured activation energies of H₂'s reaction with dangling bonds and of the H's loss, with zero-point terms, HSE06 was 0.35 eV off on average (16% of their size). That missed our marks, but beat predicting no change between like cases. The others' mean misses were: HISS 0.36 eV (17%), r²SCAN 0.39 eV (18%). At the Si and Ge of a channel, its barriers counted from H₂ in the gas were on average 0.33 eV too low (21%), and its energies to free an H atom 0.48 eV too high (18%). Some of the measured barriers count from H₂ dissolved in the oxide, which could move that first error by 0.1 eV (6%) either way. Those are all in Si, SiGe, SiC or SiO₂, and no other material's, passivant's or step's energy was checked. In 162 cases drawn at random, a wider search from another seed found a top over 0.1 eV lower in r²SCAN for 11, by up to 1.05 eV (65% of its barrier). In 124 cases, VASP's r²SCAN barrier on the same structures differed by 0.01 eV on average (0.9%).", "notes": ["In HSE06 and r²SCAN the end's H₂ is stretched, so it is bound to the site and not free.", "In HSE06 and r²SCAN the end lies under 0.03 eV below the top, and so is hardly a minimum.", "This is only the part of a route in which O219–H262 breaks, and its start is a well on that route. "], "conventions": "The reaction energy is the end's less the start's. Each is this route's own local minimum, with the reactants or the products side by side, and their lowest form can lie well under it. Atoms keep their numbers in the clean stack, but for added ones and the site's own H, which follow those, and z runs across the layers. Each near atom is given in one periodic image, so a bond may cross the cell's edge. An IAO charge is an atom's charge in our DFT code's intrinsic atomic orbitals. This thin cell's gap is wider than the bulk's, so it can hold a carrier on atoms that it would leave in a thick layer.", "bonds_in_HSE06": {"broken": ["Hf177–H261", "O219–H262"], "formed": ["H261–H262"]}, "reaction_energy_eV": {"HSE06": 0.19, "HISS": 0.17, "r²SCAN": 0.13}, "agreement_of_the_functionals": {"spread_of_the_barrier": "0.07 eV, or 33% of HSE06's barrier", "all_give_the_reaction_energy_one_sign": true}, "paths": {"HSE06": {"distance_along_it_angstrom": [0.0, 0.29, 0.56, 0.86, 1.09, 1.36, 1.57], "uncorrected_energy_eV": [0.0, 0.0, 0.01, 0.06, 0.18, 0.32, 0.31], "lengths_angstrom": {"Hf163–H261": [3.19, 3.21, 3.22, 3.27, 3.31, 3.34, 3.42], "Hf166–H261": [3.69, 3.7, 3.71, 3.65, 3.56, 3.49, 3.55], "Hf177–H261": [2.13, 2.13, 2.14, 2.29, 2.46, 2.55, 2.53], "O219–H262": [0.98, 0.98, 0.98, 1.0, 1.07, 1.36, 1.52], "H261–H262": [1.52, 1.5, 1.48, 1.34, 1.14, 0.87, 0.8]}}, "r²SCAN": {"distance_along_it_angstrom": [0.0, 0.17, 0.35, 0.52, 0.72, 0.89, 1.13], "uncorrected_energy_eV": [0.0, 0.0, 0.03, 0.08, 0.19, 0.23, 0.22], "lengths_angstrom": {"Hf163–H261": [3.2, 3.22, 3.24, 3.27, 3.3, 3.31, 3.4], "Hf166–H261": [3.7, 3.69, 3.65, 3.59, 3.51, 3.48, 3.54], "Hf177–H261": [2.13, 2.16, 2.25, 2.38, 2.51, 2.55, 2.54], "O219–H262": [0.99, 0.99, 1.01, 1.04, 1.16, 1.35, 1.53], "H261–H262": [1.49, 1.44, 1.36, 1.23, 1.02, 0.88, 0.8]}}}, "hydrogen's_vibrations_in_r²SCAN": {"moving_atoms_with_all_others_held": ["H261", "H262"], "harmonic_modes_per_cm": {"start": [672, 775, 939, 1173, 1681, 3098], "top": [389, 497, 1137, 1173, 1502, 2421], "end": [286, 657, 881, 1102, 1289, 3328]}, "note": "The top's unstable mode needs atoms that are held here, so it isn't among these, and the top's zero-point term keeps a mode too many.", "zero_point_energy_to_add_eV": {"barrier": {"H": -0.076, "D": -0.053}, "reverse_barrier": {"H": -0.026, "D": -0.019}, "reaction_energy": {"H": -0.049, "D": -0.035}}}, "electrons_in_HSE06": {"gap of amorphous InGaZnO₄, eV": 2.62, "start": {"iao_charges": {"H261": -0.31, "H262": 0.37, "Hf158": 1.5, "Hf177": 1.47, "Hf163": 1.56, "Hf166": 1.53, "O219": -0.73}}, "top": {"iao_charges": {"H261": -0.17, "H262": 0.2, "Hf158": 1.55, "Hf177": 1.49, "Hf163": 1.55, "Hf166": 1.52, "O219": -0.75}}, "end": {"iao_charges": {"H261": -0.1, "H262": 0.16, "Hf158": 1.56, "Hf177": 1.49, "Hf163": 1.55, "Hf166": 1.52, "O219": -0.76}}}, "ends_in_HSE06": {"start": [{"atom": "H261", "bonds_angstrom": {"Hf158": 1.902, "Hf177": 2.129}, "bond_angles_degrees": [116.1]}, {"atom": "H262", "bonds_angstrom": {"O219": 0.981}}, {"atom": "Hf158", "bonds_angstrom": {"H261": 1.902, "O226": 1.959, "O258": 2.04, "O100": 2.096, "O223": 2.122, "O241": 2.332}}, {"atom": "Hf177", "bonds_angstrom": {"O252": 2.012, "O87": 2.031, "O120": 2.128, "H261": 2.129, "O241": 2.131, "O239": 2.147, "O255": 2.218}}, {"atom": "Hf163", "bonds_angstrom": {"O97": 2.03, "O202": 2.053, "O252": 2.055, "O88": 2.094, "O92": 2.171, "O223": 2.267, "O127": 2.476}}, {"atom": "Hf166", "bonds_angstrom": {"O126": 1.978, "O184": 2.036, "O92": 2.047, "O202": 2.062, "O247": 2.117, "O219": 2.215}}, {"atom": "O219", "bonds_angstrom": {"H262": 0.981, "Hf145": 2.192, "Hf166": 2.215, "Hf162": 2.299}, "bond_angles_degrees": [97.2, 100.1, 101.4, 108.9, 111.7, 132.0]}], "end": [{"atom": "H261", "bonds_angstrom": {"H262": 0.803, "Hf158": 2.049}, "bond_angles_degrees": [93.8]}, {"atom": "H262", "bonds_angstrom": {"H261": 0.803}}, {"atom": "Hf158", "bonds_angstrom": {"O226": 1.941, "O258": 2.036, "H261": 2.049, "O100": 2.105, "O223": 2.11, "O241": 2.246}}, {"atom": "Hf177", "bonds_angstrom": {"O87": 2.019, "O252": 2.03, "O120": 2.072, "O239": 2.09, "O255": 2.101, "O241": 2.131}}, {"atom": "Hf163", "bonds_angstrom": {"O97": 2.03, "O202": 2.038, "O252": 2.063, "O88": 2.13, "O92": 2.147, "O223": 2.267, "O127": 2.436}}, {"atom": "Hf166", "bonds_angstrom": {"O126": 2.001, "O184": 2.056, "O92": 2.062, "O202": 2.074, "O219": 2.104, "O247": 2.112}}, {"atom": "O219", "bonds_angstrom": {"Hf145": 2.073, "Hf166": 2.104, "Hf162": 2.172}, "bond_angles_degrees": [100.1, 102.6, 104.5]}]}, "near_atoms_in_HSE06_angstrom": {"start": {"H262": [-0.29, 0.05, 0.27], "H261": [0.48, -0.54, -0.91], "O219": [-0.6, 0.79, 0.83], "Hf158": [2.23, 0.07, -0.48], "O106": [-0.83, -1.76, 1.69], "O87": [-1.34, -1.78, -1.37], "O258": [2.09, 1.31, 1.13], "Hf166": [-1.97, 2.14, -0.26], "O100": [2.39, -1.24, 1.15], "O223": [1.76, 1.77, -1.66], "O92": [-1.98, 1.14, -2.05], "Hf162": [-2.12, -0.02, 2.35], "Hf145": [0.49, 2.25, 2.05], "O252": [0.24, -0.1, -3.33], "O247": [-3.13, 0.6, 0.62], "O241": [2.35, -1.85, -1.8], "Hf177": [0.34, -1.94, -2.51], "O200": [0.7, -3.27, 0.17], "Hf163": [-0.13, 1.88, -2.91], "Hf142": [-1.42, -3.17, 0.15], "O202": [-0.57, 3.17, -1.38], "O184": [-1.06, 3.24, 1.19], "O204": [-1.04, 1.54, 3.3], "O226": [4.11, -0.05, -1.03], "O120": [0.71, -4.02, -2.35], "Hf154": [2.54, -3.92, -1.32], "O239": [-1.28, -2.63, -3.74], "O126": [-3.15, 3.72, -0.12], "O97": [0.83, 1.87, -4.69], "O88": [-1.57, 2.55, -4.27], "O255": [1.23, -2.16, -4.53], "O127": [1.05, 4.04, -3.19]}, "top, those over 0.1 Å from the start": {"H262": [0.0, 0.0, 0.0], "H261": [0.34, -0.51, -0.61], "Hf162": [-2.01, -0.04, 2.3], "O252": [0.34, -0.09, -3.2], "O241": [2.21, -1.81, -1.73], "Hf177": [0.3, -2.04, -2.65], "Hf154": [2.49, -3.89, -1.24], "O239": [-1.33, -2.7, -3.79], "O88": [-1.65, 2.48, -4.25]}, "end, those over 0.1 Å from the start": {"H262": [0.05, -0.1, -0.05], "H261": [0.33, -0.62, -0.6], "O219": [-0.6, 0.87, 0.92], "Hf166": [-1.9, 2.11, -0.17], "Hf162": [-2.01, -0.03, 2.31], "O252": [0.35, -0.09, -3.19], "O241": [2.18, -1.81, -1.72], "Hf177": [0.3, -2.06, -2.68], "O184": [-1.01, 3.34, 1.21], "Hf154": [2.48, -3.89, -1.23], "O239": [-1.33, -2.72, -3.81], "O88": [-1.65, 2.48, -4.25], "O255": [1.14, -2.14, -4.61]}}, "other_routes_in_r²SCAN": ["Its top lies 0.87 eV over the given one's."], "run_times": ["r²SCAN relaxation in our DFT code (260 atoms): 120 s on 16 vCPUs (AMD EPYC).", "r²SCAN single point with a search for lower states in our DFT code, 4 runs (260 to 261 atoms): 162 to 369 s each on 32 vCPUs (AMD EPYC, Intel Xeon).", "sketches of the reaction's routes from a model of springs: 5 s on 2 vCPUs (AMD EPYC).", "searches for saddles and their ends with a learned potential, and not DFT (261 atoms): 30 s on one shared H100.", "r²SCAN single point in our DFT code, 2 runs (261 atoms): 103 to 147 s each on 16 vCPUs (Intel Xeon).", "r²SCAN relaxation of a reaction's end in our DFT code, 6 runs (261 atoms): 173 to 442 s each on 16 vCPUs (AMD EPYC, Intel Xeon, Intel Xeon 6975P-C).", "r²SCAN elastic band in our DFT code, 3 runs (261 atoms): 570 to 2,262 s each on 32 vCPUs (AMD EPYC, Intel Xeon).", "HSE06 relaxation in our DFT code (260 atoms): 395 s on 32 vCPUs (AMD EPYC).", "HSE06 single point with a search for lower states in our DFT code, 4 runs (260 to 261 atoms): 61 to 70 s each on one H100.", "HSE06 relaxation of a reaction's end in our DFT code, 2 runs (261 atoms): 27 s each on one H100.", "HSE06 elastic band in our DFT code (261 atoms): 126 s on one H100.", "HISS single point with a search for lower states in our DFT code, 3 runs (261 atoms): 84 s each on one H100.", "HISS single point with a search for lower states in our DFT code (260 atoms): 98 s on one H200.", "r²SCAN displacements of hydrogen in our DFT code, 3 runs (261 atoms): 972 to 1,504 s each on 16 vCPUs (Intel Xeon)."]}